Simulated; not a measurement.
{"material": "amorphous SiO₂/largely crystalline HfO₂ with an oxide layer of 75% Pb and 25% Sr", "family": "dipole layers between amorphous silica and largely crystalline hafnia", "design": {"dopant": "Pb", "codopant": "Sr", "share": 25}, "added_cations_1e14_per_cm2": {"Pb": 5.44, "Sr": 1.81}, "method": "Learned potentials made this structure. NEP89 quenched the two films, and PET-MAD relaxed them, and then, with every mass set to 25 u, melted the middle of the stack at 5000 K, held it at 3200 K for 4.5 ps, cooled it to 1400 K in 9 ps and then to 100 K, and relaxed it. r²SCAN at 500 eV (PAW, Γ point, dipole correction) then relaxed it for up to 12 steps, towards 0.12 eV/Å. Atoms tagged 0 stayed where the potentials put them, and those tagged 2 moved as one body. The undoped stacks' and crystalline oxides' values were calculated beforehand in the DFT code, with the same PAW files. A threshold shift is the vacuum step of a blank, which is the same stack with a layer of HfO₂, less this stack's.", "check_against_measurements": "This method missed its check: for six elements, differences between mean shifts were 0.32 V off, where 0.25 was allowed and predicting no change gives 0.44. That supports a large change's direction, and not its size. The other quantities are unchecked. No measured shift was compared for Pb. Measured with Sr alone, in other stacks: the most negative of five caps of unknown dose (Kirsch et al., Applied Physics Letters, 2008), whose shifts were 0.25 to 0.6 V in size (Sivasubramani et al., VLSI Symposium 2007).", "limits": "There is no silicon channel, gate metal or fixed charge, and the layer was put at the interface by hand. The potentials have no explicit long-range electrostatics. PET-MAD's energies favour large dipoles more than r²SCAN's do, so it probably exaggerates differences between layers. The slab's free faces can set its gap. The melt's height is fixed by an assumed volume for each oxide, which the added thickness mostly repeats.", "note": "This is one small glass. Its step scatters from glass to glass by 0.6 to 1.2 V, depending on the layer, so only the mean of many is a prediction. A state's shares are as the DFT code divides it among the atoms, and another division would give other shares.", "zero_of_the_shifts": "The blank only adds HfO₂ to HfO₂, which should shift nothing, yet its vacuum step lies 0.26 ± 0.05 V from that of the stack with no layer, for an unknown cause. So the zero of these shifts is unsure by about that much, and those from the blank were mostly more negative than the measured ones.", "threshold_shift_of_all_cells_V": {"mean": -1.01, "standard_error": 0.082, "cells": 128, "mean_from_the_stack_with_no_layer": -0.745}, "r2SCAN": {"vacuum_step_hafnia_less_silica_eV": 0.316, "slab_gap_eV": 3.231, "highest_filled_state_shares": {"Si": 0.0, "O": 0.95, "Hf": 0.04, "Pb": 0.0, "Sr": 0.0}, "lowest_empty_state_shares": {"Si": 0.01, "O": 0.36, "Hf": 0.06, "Pb": 0.55, "Sr": 0.02}, "threshold_shift_V": -0.937, "largest_force_left_eV_per_angstrom": 0.173, "dopants": {"Pb": {"effective_coordination_number": 3.63, "oxygen_bond_angstrom": 2.378, "share_of_its_oxygens_on_Si": 0.47, "share_of_its_oxygens_on_Hf": 0.68}, "Sr": {"effective_coordination_number": 5.34, "oxygen_bond_angstrom": 2.55, "share_of_its_oxygens_on_Si": 0.5, "share_of_its_oxygens_on_Hf": 0.8}}, "Si_O_Si_bridges": 41, "oxygens_on_one_Si": 14, "O_O_bonds": 0}, "structure_from_the_learned_potentials": {"cell_angstrom": [10.5, 10.5, 30.0], "elements": "Si O O Si Si O O O O Si O O O Si O Si O Si O O O O Si O Si Si Si Si O O Si O O O Si Si Si Si O O O O Si O O O Si O O O O O O O O Si O O O O O O O O O Si O Si O Si O Si O O O Hf O O Hf O Hf Hf Hf O O Hf Hf O Hf O O O Hf O Hf O O O O O Hf Hf O O Hf O Hf O O O O O O Hf Hf O O Hf O O O O O Hf O Hf O O O Hf O Hf O O O Hf Hf O O Hf O O O O O Pb O Pb O Sr O Sr Pb O O Pb O O Pb Pb", "tags": "0111101011101010110111000111001100110100100001010011111111011110001000012122112121212112222112111121222122111121111221221211222222122112121121211111111111111111", "positions_angstrom": [[6.169, 8.598, 8.706], [1.1, 1.4, 14.134], [10.218, 3.264, 9.747], [1.123, 9.06, 10.881], [6.485, 7.44, 14.113], [3.147, 6.063, 6.947], [2.377, 9.581, 14.157], [7.966, 6.501, 6.204], [5.526, 8.098, 10.137], [7.98, 6.209, 11.865], [7.816, 6.958, 13.312], [3.481, 0.656, 8.367], [1.312, 4.12, 14.177], [1.668, 5.991, 7.637], [8.667, 7.408, 10.978], [1.436, 3.488, 6.338], [6.419, 6.825, 15.589], [0.544, 2.871, 13.581], [7.749, 8.847, 8.898], [10.244, 5.058, 16.187], [4.831, 0.97, 10.405], [1.45, 7.58, 11.451], [9.06, 3.06, 6.684], [9.16, 4.525, 7.328], [2.323, 1.757, 8.555], [1.126, 3.465, 10.59], [9.463, 9.937, 16.041], [2.195, 6.362, 10.684], [2.502, 4.258, 5.325], [5.231, 5.897, 5.547], [9.02, 8.003, 9.518], [7.634, 1.609, 12.918], [0.892, 1.212, 9.076], [1.892, 6.64, 9.117], [5.22, 7.0, 11.344], [8.337, 1.769, 14.383], [6.396, 6.218, 6.691], [1.704, 0.208, 13.222], [6.425, 4.864, 7.628], [9.197, 1.808, 7.717], [2.844, 0.914, 12.286], [5.918, 7.503, 7.547], [6.14, 3.351, 7.051], [2.119, 2.193, 7.002], [5.834, 2.175, 8.121], [2.465, 2.898, 9.75], [3.899, 4.96, 5.974], [4.64, 9.601, 12.158], [10.445, 3.09, 5.743], [4.702, 3.563, 6.302], [0.148, 8.865, 15.866], [2.561, 9.701, 10.413], [1.491, 4.966, 11.024], [0.751, 2.718, 11.987], [6.474, 5.948, 11.21], [3.745, 0.039, 11.242], [3.778, 6.348, 11.013], [8.87, 1.086, 10.292], [7.493, 2.953, 6.169], [2.243, 4.468, 16.579], [8.723, 4.814, 11.913], [10.357, 8.942, 9.816], [9.818, 0.529, 17.225], [9.209, 6.753, 8.535], [0.376, 6.528, 6.717], [5.028, 0.92, 8.785], [0.604, 10.005, 12.162], [9.854, 1.72, 9.2], [5.696, 10.062, 8.285], [9.309, 6.097, 7.087], [1.32, 4.409, 7.698], [1.215, 5.139, 15.492], [7.328, 10.187, 22.857], [3.923, 8.664, 19.069], [2.074, 2.452, 24.623], [5.578, 3.823, 23.148], [7.66, 9.62, 19.154], [0.438, 8.775, 18.98], [3.83, 6.406, 24.25], [3.567, 1.163, 19.62], [2.078, 3.822, 23.15], [4.477, 9.741, 14.174], [9.077, 9.073, 23.15], [5.59, 9.004, 21.056], [5.581, 5.261, 24.674], [7.33, 4.803, 20.443], [9.563, 10.296, 19.33], [7.326, 7.661, 22.666], [0.33, 6.408, 24.25], [0.325, 7.66, 22.666], [9.078, 7.703, 24.623], [5.746, 6.374, 20.441], [2.416, 9.973, 19.303], [5.58, 0.011, 24.673], [0.433, 7.404, 20.464], [2.232, 10.126, 17.319], [2.23, 6.966, 17.58], [8.482, 6.452, 20.381], [2.075, 7.701, 24.625], [7.256, 4.484, 18.5], [2.077, 9.072, 23.152], [7.33, 6.408, 24.249], [3.823, 7.66, 22.667], [6.629, 7.502, 18.24], [0.328, 1.159, 24.248], [0.328, 10.186, 22.86], [0.117, 2.603, 20.444], [4.228, 8.609, 15.876], [0.827, 0.722, 20.023], [9.221, 8.925, 20.984], [0.324, 2.41, 22.664], [0.102, 5.996, 19.096], [5.806, 0.146, 17.465], [7.244, 7.989, 20.334], [2.133, 8.25, 16.132], [9.078, 0.011, 24.674], [3.821, 2.41, 22.664], [1.857, 5.178, 18.492], [0.33, 4.937, 22.861], [2.079, 0.01, 24.674], [1.966, 3.517, 21.048], [5.575, 2.453, 24.619], [2.121, 8.791, 21.031], [3.963, 7.446, 20.592], [2.081, 5.26, 24.675], [3.828, 1.159, 24.248], [9.075, 2.453, 24.619], [3.828, 4.936, 22.86], [5.576, 7.702, 24.622], [9.078, 3.824, 23.148], [8.184, 9.054, 16.479], [7.329, 1.159, 24.246], [3.827, 10.186, 22.86], [9.061, 3.857, 21.034], [3.654, 4.227, 18.962], [5.577, 9.074, 23.149], [3.776, 2.965, 20.45], [7.324, 2.412, 22.663], [5.619, 3.66, 21.006], [6.199, 8.81, 16.798], [9.079, 5.261, 24.674], [8.967, 1.676, 19.599], [7.329, 4.938, 22.858], [4.644, 1.02, 14.757], [5.259, 7.272, 12.986], [5.419, 5.58, 17.626], [9.534, 2.857, 14.162], [1.583, 1.75, 16.868], [2.31, 6.338, 20.309], [9.216, 6.904, 17.274], [1.664, 6.622, 15.01], [8.991, 3.172, 17.415], [8.43, 10.144, 12.088], [0.701, 3.297, 18.644], [7.477, 2.243, 15.637], [5.358, 2.065, 16.46], [9.054, 0.284, 14.654], [6.425, 9.061, 14.436], [7.579, 3.118, 11.1], [6.108, 0.601, 19.782]]}, "structure_after_r2SCAN": {"cell_angstrom": [10.5, 10.5, 30.0], "elements": "Si O O Si Si O O O O Si O O O Si O Si O Si O O O O Si O Si Si Si Si O O Si O O O Si Si Si Si O O O O Si O O O Si O O O O O O O O Si O O O O O O O O O Si O Si O Si O Si O O O Hf O O Hf O Hf Hf Hf O O Hf Hf O Hf O O O Hf O Hf O O O O O Hf Hf O O Hf O Hf O O O O O O Hf Hf O O Hf O O O O O Hf O Hf O O O Hf O Hf O O O Hf Hf O O Hf O O O O O Pb O Pb O Sr O Sr Pb O O Pb O O Pb Pb", "tags": "0111101011101010110111000111001100110100100001010011111111011110001000012122112121212112222112111121222122111121111221221211222222122112121121211111111111111111", "positions_angstrom": [[6.169, 8.598, 8.706], [1.217, 1.505, 14.114], [10.242, 3.274, 9.701], [1.1, 9.085, 10.898], [6.565, 7.462, 14.012], [3.147, 6.063, 6.947], [2.497, 9.694, 14.1], [7.966, 6.501, 6.204], [5.538, 8.067, 10.111], [7.962, 6.112, 11.791], [7.838, 6.773, 13.278], [3.481, 0.656, 8.367], [1.421, 4.237, 14.08], [1.668, 5.991, 7.637], [8.636, 7.363, 10.966], [1.436, 3.488, 6.338], [6.496, 7.026, 15.551], [0.652, 2.952, 13.552], [7.749, 8.847, 8.898], [10.379, 5.247, 16.074], [4.841, 0.946, 10.396], [1.444, 7.604, 11.455], [9.06, 3.06, 6.684], [9.16, 4.525, 7.328], [2.323, 1.757, 8.555], [1.129, 3.484, 10.558], [9.469, 10.066, 15.938], [2.182, 6.385, 10.689], [2.502, 4.258, 5.325], [5.231, 5.897, 5.547], [9.004, 7.998, 9.532], [7.707, 1.71, 12.839], [0.892, 1.212, 9.076], [1.892, 6.64, 9.117], [5.217, 6.977, 11.322], [8.425, 1.912, 14.279], [6.396, 6.218, 6.691], [1.761, 0.299, 13.19], [6.425, 4.864, 7.628], [9.197, 1.808, 7.717], [2.878, 0.963, 12.196], [5.918, 7.503, 7.547], [6.14, 3.351, 7.051], [2.119, 2.193, 7.002], [5.834, 2.175, 8.121], [2.476, 2.916, 9.72], [3.899, 4.96, 5.974], [4.531, 9.479, 12.042], [10.445, 3.09, 5.743], [4.702, 3.563, 6.302], [0.131, 8.974, 15.719], [2.504, 9.72, 10.34], [1.481, 4.985, 11.001], [0.791, 2.738, 11.956], [6.446, 5.9, 11.147], [3.706, 0.011, 11.174], [3.762, 6.355, 11.003], [8.856, 1.108, 10.279], [7.493, 2.953, 6.169], [2.362, 4.683, 16.46], [8.695, 4.716, 11.758], [10.328, 8.94, 9.848], [9.71, 0.633, 17.13], [9.209, 6.753, 8.535], [0.376, 6.528, 6.717], [5.028, 0.92, 8.785], [0.645, 10.045, 12.182], [9.854, 1.72, 9.2], [5.696, 10.062, 8.285], [9.309, 6.097, 7.087], [1.32, 4.409, 7.698], [1.332, 5.326, 15.344], [7.289, 10.406, 22.701], [3.94, 8.936, 18.93], [2.036, 2.67, 24.466], [5.54, 4.042, 22.991], [7.566, 9.782, 18.946], [0.389, 8.969, 18.835], [3.791, 6.625, 24.094], [3.42, 1.44, 19.319], [2.039, 4.04, 22.994], [4.624, 9.779, 14.038], [9.039, 9.292, 22.994], [5.559, 9.22, 20.904], [5.542, 5.48, 24.517], [7.321, 4.985, 20.297], [9.502, 10.513, 19.151], [7.288, 7.88, 22.51], [0.291, 6.627, 24.094], [0.286, 7.879, 22.509], [9.039, 7.922, 24.467], [5.707, 6.582, 20.332], [2.312, 10.129, 19.086], [5.541, 0.23, 24.517], [0.356, 7.628, 20.338], [2.186, 10.237, 17.138], [2.234, 7.195, 17.452], [8.47, 6.645, 20.304], [2.036, 7.92, 24.469], [7.306, 4.658, 18.35], [2.038, 9.291, 22.995], [7.291, 6.627, 24.093], [3.784, 7.879, 22.51], [6.643, 7.6, 18.172], [0.29, 1.378, 24.092], [0.289, 10.405, 22.703], [0.097, 2.784, 20.324], [4.37, 8.793, 15.796], [0.771, 0.916, 19.862], [9.161, 9.142, 20.815], [0.286, 2.628, 22.507], [0.06, 6.214, 18.958], [5.809, 0.416, 17.325], [7.217, 8.165, 20.231], [2.174, 8.493, 15.99], [9.039, 0.23, 24.517], [3.783, 2.628, 22.508], [1.834, 5.48, 18.385], [0.291, 5.156, 22.704], [2.04, 0.229, 24.518], [1.937, 3.721, 20.896], [5.537, 2.672, 24.463], [2.079, 8.987, 20.86], [3.943, 7.687, 20.445], [2.042, 5.479, 24.519], [3.79, 1.378, 24.092], [9.037, 2.672, 24.463], [3.79, 5.155, 22.704], [5.537, 7.921, 24.465], [9.04, 4.043, 22.991], [8.142, 9.197, 16.288], [7.29, 1.378, 24.09], [3.789, 10.404, 22.704], [9.046, 4.052, 20.874], [3.592, 4.358, 18.784], [5.539, 9.292, 22.993], [3.744, 3.161, 20.316], [7.285, 2.631, 22.507], [5.586, 3.87, 20.83], [6.227, 9.004, 16.864], [9.041, 5.48, 24.517], [8.923, 1.884, 19.454], [7.29, 5.157, 22.701], [4.961, 1.076, 14.44], [5.289, 7.208, 12.962], [5.465, 5.697, 17.446], [9.64, 2.978, 14.13], [2.259, 2.365, 17.148], [2.296, 6.546, 20.151], [9.238, 7.057, 17.079], [1.789, 6.793, 14.854], [9.091, 3.3, 17.254], [8.386, 10.097, 12.248], [0.744, 3.504, 18.505], [7.557, 2.4, 15.519], [5.43, 2.238, 16.155], [9.104, 0.406, 14.53], [6.598, 9.108, 14.013], [7.5, 3.04, 10.985], [6.044, 0.791, 19.637]]}, "run_times": ["melt and quench of 2 cells with the learned potential PET-MAD, 64 runs (160 atoms): 2,044 to 4,398 s each on 4 vCPUs (AMD EPYC, Intel Xeon).", "r²SCAN relaxation, 128 runs (160 atoms): 132 to 1,260 s each on 16 vCPUs (AMD EPYC, Intel Xeon).", "HSE06 single point, 4 runs (160 atoms): 402 to 963 s each on 16 vCPUs (AMD EPYC, Intel Xeon)."]}